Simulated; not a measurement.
{"formula": "NaLiRhO3", "space_group": "C2/m", "property": "Bader charges", "method": {"name": "r²SCAN, with Bader's analysis of the density", "program": "our DFT code", "known_error": "In our tests on over 100 crystals, our DFT code's and VASP's mean charges of an element differed by 0.01 e in the median, and by about 0.3 e at most, in perchlorates, where our DFT code's match a calculation with all the electrons."}, "notes": ["A Bader charge is not an oxidation state: in a salt it's usually smaller, and in an alloy it also counts how the atoms share the space.", "Our own script averages the atoms' charges, and gives any maximum of the density on a bond between two like atoms of a non-metal or metalloid to those atoms.", "Electrons between the atoms, as in an electride, count as an atom's unless the density has a maximum there.", "The remaining notes are on the crystal's structure and ground state.", "Without a U, r²SCAN can turn an insulating oxide or halide with moments into a metal.", "r²SCAN can give a metal moments that are too large, or that the real one lacks, and can choose the wrong order."], "caution": "The crystal's structure or ground state is in some doubt; see the notes after the results.", "values": {"mean_charges_e": {"Na": 0.87, "Li": 0.91, "Rh": 1.56, "O": -1.11}, "mean_basin_volumes_Å3": {"Na": 7.2, "Li": 3.2, "Rh": 11.0, "O": 13.0}}, "structure": {"cell": {"a": 5.276, "b": 9.007, "c": 5.345, "beta": 107.84}, "sites": [["Na", "4g", 0, 0.3401, 0], ["Li", "2a", 0, 0, 0], ["Li", "2d", 0, 0.5, 0.5], ["Rh", "4h", 0, 0.1661, 0.5], ["O", "4i", 0.2008, 0, 0.7257], ["O", "8j", 0.2418, 0.3264, 0.7067]], "relaxed_in": "r²SCAN", "starting_structure": "a calculated one, made by putting other elements into a structure from the Materials Project or the Crystallography Open Database and relaxing it with the learned potential PET-OMat"}, "ground_state": {"method": "r²SCAN", "program": "our DFT code", "energy_above_hull_meV_per_atom": 13, "magnetic_order": "ferromagnetic"}, "notes_on_the_results": {"notes": ["The remaining notes are on the crystal's structure and ground state.", "The ground state leaves out spin–orbit coupling, which is strong on Rh, and can change or remove the moments, and with them the order and any gap."]}, "run_times": {"this_property": ["Our DFT code, r²SCAN single point with Bader charges (12 atoms, 1,152 k-points, spin-polarised): 1.9 min on 16 vCPUs (Intel Xeon)."]}}